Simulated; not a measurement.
{"formula": "BaSiAs3", "space_group": "P1", "property": "orbital make-up of the electronic states", "method": {"name": "r²SCAN+rVV10, with Löwdin's projections of the states", "program": "our DFT code", "known_error": "In our tests on 61 crystals, our DFT code and VASP agreed within 0.05 eV on a centre and 1 point on a share nine times in ten, but another choice of orbitals often changes a share by 10 to 60% of itself, and typically moves a centre by 0.1 eV, or by 0.3 for an early metal's d and 0.7 for a metal's p."}, "notes": ["Our DFT code projects the states on free atoms' orbitals, made orthogonal by Löwdin's method, and our own script averages over energy, so counts and shares are approximate.", "A shell's centre is the mean energy of the middle 80% of its filled states, over all its element's atoms, and its marks are the means around their 10% and 90% points. Its count includes its share of the bonds, so a formally empty shell has one too.", "Energies are from the Fermi level, and states are counted down to −17 eV. A shell may have gaps between its marks, so its centre is a mean and needn't be a level. Weight in a distant band can pull a mark far out, and the centre too.", "Densities of states are of both spins, and are converged to about 5%, except beside narrow peaks and in dips. Those at the Fermi level are averaged over about 0.1 eV, so beside a steep edge they take in its tail.", "The rest of the states lies in shells that aren't named, such as most elements' outer s, or in no orbital, as between the atoms. Most metals' empty p shells aren't projected on, so their neighbours' counts and shares take in part of that weight.", "The empty d shell of Ba is projected on for the shares, and not for the counts.", "The d shell of Ba is wide enough to take in part of the neighbours' states, so its weight at the Fermi level can be too high.", "These states are calculated without spin–orbit coupling, which would split Ba 5p."], "structure": {"cell": {"a": 6.516, "b": 6.737, "c": 7.071, "alpha": 82.54, "beta": 64.52, "gamma": 78.77}, "sites": [["Ba", "1a", 0, 0, 0], ["Ba", "1a", 0.2653, 0.3905, 0.3919], ["Si", "1a", 0.5623, 0.2875, 0.8038], ["Si", "1a", 0.6435, 0.7867, 0.7746], ["As", "1a", 0.2172, 0.5178, 0.8771], ["As", "1a", 0.4182, 0.7632, 0.5869], ["As", "1a", 0.4776, 0.0112, 0.0455], ["As", "1a", 0.7395, 0.4763, 0.9341], ["As", "1a", 0.782, 0.2214, 0.4474], ["As", "1a", 0.9717, 0.8887, 0.5025]], "relaxed_in": "r²SCAN+rVV10", "starting_structure": "a calculated one from the Alexandria database"}, "values": {"filled_shells": {"Ba 5p": {"electrons_per_atom": 6.0, "centre_eV": -13.82, "lower_mark_eV": -14.2, "upper_mark_eV": -12.8}, "Si 3p": {"electrons_per_atom": 2.5, "centre_eV": null, "lower_mark_eV": null, "upper_mark_eV": -1.9}, "As 4s": {"electrons_per_atom": 1.7, "centre_eV": -10.53, "lower_mark_eV": -13.4, "upper_mark_eV": -4.7}, "As 4p": {"electrons_per_atom": 3.8, "centre_eV": -2.83, "lower_mark_eV": -7.0, "upper_mark_eV": -0.8}}, "states_at_the_fermi_level_per_eV_per_atom": 0.18, "mean_states_per_eV_per_atom_in_ranges_from_the_fermi_level": {"−1.5 to 0 eV": 0.41, "−0.3 to 0 eV": 0.18, "0 to 0.3 eV": 0.2, "0 to 1.5 eV": 0.18}, "shares_at_the_fermi_level_percent": {"As 4p": 76, "Ba 5d": 11, "Si 3p": 4, "As 4s": 4, "the rest": 5}, "states_at_the_fermi_level_per_eV_per_atom_of_its_element": {"Ba 5d": 0.096, "Si 3p": 0.04, "As 4s": 0.013, "As 4p": 0.23}}, "ground_state": {"method": "r²SCAN+rVV10", "program": "our DFT code", "energy_above_hull_meV_per_atom": 101, "magnetic_order": "none"}, "notes_on_the_results": {"notes": ["Part of Si 3p lies far down, among the s bands, which pull its lower mark down to −11.9 eV, and can pull its centre too, which comes out at −5.39 eV, so neither is given as a value.", "Within 1.5 eV of the Fermi level the density of states, per eV and atom and averaged over about 0.1 eV, is highest (0.65) at −1.00 eV. Within 1.5 eV of the Fermi level it is lowest (0.033) at +1.15 eV."]}, "run_times": {"this_property": ["Our DFT code, r²SCAN+rVV10 single point with density of states, 2 runs (10 atoms, 6×6×6 k-mesh, 1,320-point k-mesh for the density of states): 2.5 to 2.6 min each on 16 vCPUs (AMD EPYC).", "Of these, the runs added for the analysis of the shells (methods run: r²SCAN+rVV10) used 40 vCPU-minutes.", "Of these, the runs added for the analysis of the Fermi level (methods run: r²SCAN+rVV10) used 42 vCPU-minutes.", "A calculation may also rest on runs that weren't added for it."]}}